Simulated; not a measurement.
{"formula": "Bi2ZnZrO6", "space_group": "R3", "property": "effective masses", "method": {"name": "r²SCAN without spin–orbit coupling or phonons, as the bare bands' conductivity masses, averaged over each edge's carriers at 300 K", "program": "The DFT code and BoltzTraP2 26.3.1", "known_error": "Without spin–orbit coupling, masses in compounds of Tl, Pb, Bi, Po or At can be far off, and in our tests on two lead chalcogenides were about four times the measured ones or more."}, "notes": ["A carrier's mass is the harmonic mean over directions.", "The distance to the next band is the least at one k-point, among the states within 0.1 eV of the edge.", "Spin–orbit coupling on its heavy atoms can change the masses markedly.", "Coordinates of k are in the reciprocal axes of the conventional cell.", "The remaining notes are on the crystal's structure and ground state.", "With spin–orbit coupling a gap in r²SCAN is usually too narrow, so it needn't be nearer the real one than the gap without."], "values": {"electron_mass_mₑ": 0.68, "electron_masses_by_direction_mₑ": {"in the ab plane": 0.75, "along c": 0.58}, "electron_density_of_states_mass_mₑ": 1.5, "effective_density_of_conduction_states_at_300_K_per_cm3": 4.5e+19, "conduction_bottom_at": "zone-boundary point k = (0, 0.5, 1)", "distance_to_the_next_conduction_band_eV": 0.88, "hole_mass_mₑ": 2.3, "hole_masses_by_direction_mₑ": {"in the ab plane": 1.7, "along c": 8.1}, "hole_density_of_states_mass_mₑ": 9.4, "effective_density_of_valence_states_at_300_K_per_cm3": 7.2e+20, "valence_top_at": "near k = (0.11, 0.2, 0.76)", "distance_to_the_next_valence_band_eV": 0.05}, "structure": {"cell": {"a": 5.761, "c": 14.417}, "sites": [["Bi", "3a", 0, 0, 0], ["Bi", "3a", 0, 0, 0.4999], ["Zn", "3a", 0, 0, 0.2215], ["Zr", "3a", 0, 0, 0.7154], ["O", "9b", 0.0991, 0.3549, 0.7763], ["O", "9b", 0.0974, 0.7345, 0.2766]], "relaxed_in": "r²SCAN", "starting_structure": "a calculated one from the Alexandria database"}, "ground_state": {"method": "r²SCAN", "program": "dft", "energy_above_hull_meV_per_atom": 74, "magnetic_order": "none"}, "notes_on_the_results": {"notes": ["The remaining notes are on the crystal's structure and ground state.", "Without spin–orbit coupling, a wide gap in r²SCAN of an oxide of Bi is typically within about 10% of the measured edge of absorption."]}, "run_times": {"this_property": ["r²SCAN single point with band energies, 2 runs (10 atoms, 4×4×4 k-mesh): 7 s (bands at 1 k-point) and 15 s (bands at 60 k-points) on 4 vCPUs (AMD EPYC).", "r²SCAN single point with band energies, 4 runs (10 atoms, 4×4×4 k-mesh): from 10 s (bands at 262 k-points) to 16 s (bands at 320 k-points) on 16 vCPUs (AMD EPYC), summing to 51 s.", "BoltzTraP2, band interpolation and Boltzmann transport (10 atoms, 5 bands, 561 irreducible k-points): 7 s on 4 vCPUs (AMD EPYC).", "Together these used 16 vCPU-minutes."]}}